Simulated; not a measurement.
{"title": "On bare CaO(100), SiF₄ converts the oxide: one Ca atom leaves with F ligands, and the rest of the reagent stays", "sort": "conversion", "process": "A model of a step in thermal atomic layer etching. Materials and reagents are varied systematically, so this pair needn't be a known or workable etch.", "surface": "bare CaO(100). The reacting atom is one of the top Ca atoms, chosen for its low coordination. It starts with 5 O as neighbours.", "notation": "Each energy is that of its equation's right side less the left, so it's negative where energy is released. What isn't in square brackets is a gas.", "series": [{"series": "On oxides, SiF₄ converts the oxide: a metal atom leaves with F ligands, and the rest of the reagent stays", "what_changes": "the surface", "here": "bare CaO(100)"}, {"series": "On the (100) face of a rock-salt oxide, SiF₄ converts the oxide: a metal atom leaves with F ligands, and the rest of the reagent stays", "what_changes": "the compound", "here": "CaO"}, {"series": "On bare CaO(100), a reagent converts the oxide: one Ca atom leaves with F ligands, and the rest of the reagent stays", "what_changes": "the reagent", "here": "SiF₄"}], "method": {"slab": "The slab was cut from the crystal, at r²SCAN+rVV10's lattice, as a stoichiometric and nonpolar one whose ending the learned potential PET-MAD chose. Both its sides were relaxed in r²SCAN+rVV10 before its lowest atoms were held. For this record DFT relaxed all but the 24 held atoms of the slab's 96 (Ca₄₈O₄₈), in a periodic cell of 12.19 by 12.19 Å at 67° (1.37 nm²) that is 27.5 Å high.", "dft": "Plane-wave PAW DFT in our DFT code, with a cutoff of 570 eV (around which the plane waves fade out), the Γ point alone, Gaussian smearing of 0.02 eV and a dipole correction. Each gas is one molecule in a box, at the same cutoff. Structures were converged on r²SCAN+rVV10's own forces, to 0.03 eV/Å unless a doubt says otherwise, by our optimiser, in which a learned potential only chooses the next point. Each energy is then a single point with a search for lower electronic states, magnetic ones included. The values in HSE06-D3(BJ), rev-vdW-DF2, RPBE and ωB97M-V are such single points on r²SCAN+rVV10's structures, and not those methods' own minima or saddles. RPBE has no dispersion term, so can put a state that dispersion binds, as it does a large adsorbed molecule, far too high.", "search": "Each changed surface was searched with the potential PET-MAD-S 1.6, learned from r²SCAN without spin, with D3(BJ) added, in 480 relaxations from random starts, short hot dynamics, ligands placed anew and hops of anions. Only forms in which every ligand is whole and bonded to some metal atom or the new centre, and no other metal atom has moved by over 1.6 Å, were counted. Those counts include a deeper search, from new starts and with more moves of anions, for the surface with 1 Si in place of its Ca atom, and 2 F adsorbed. Molecules' shapes and spins were searched with the learned potential OrbMol-v2. DFT relaxed the lowest one or few of each, and its own lowest is given. A lower form may exist."}, "known_errors": ["This sort of step hasn't been checked against measurements on surfaces.", "A search with twice the effort and another seed led DFT to a form of one of the changed surfaces over 0.1 eV lower in 11 of 46 repeated cases (by up to 1.33 eV). Those repeats were made without any deeper search. On halides, slabs with 1.5 to 2.1 times the atoms changed 12 cases' energies by 0.076 eV on average (2.1% of their mean size), and by at most 0.22. VASP, on the same structures and where it found the same total moments, changed 26 cases' energies by 0.035 eV on average (1.3% of their mean size), and by at most 0.18. A finer k-mesh changed 24 cases' energies by 0.007 eV on average (0.2% of their mean size), and by at most 0.08.", "With two or more ligands on the atom, one search alone can miss a far lower form. ", "Molecules and crystals passed our check of the changes between like cases, against measured or tabulated enthalpies, which include the vibrations that these energies lack. r²SCAN+rVV10's mean errors, with their shares of the enthalpies' mean size, were 0.17 eV (5%) for 19 sublimations of halides, 0.10 eV (9%) for 13 gaseous dimers and adducts, 0.31 eV (33%) for 9 gas reactions that each exchange two to four F for Cl (half of it from InF₃ alone) and 0.33 eV (35%) for 4 reactions that form gaseous acetylacetonates. In the first two groups its values mostly lie above the enthalpies. On r²SCAN+rVV10's structures the four shares were 4, 8, 50 and 52% in HSE06-D3(BJ); 11, 10, 39 and 46% in rev-vdW-DF2; 43, 42, 41 and 53% in RPBE; 4, 5, 35 and 24% in ωB97M-V.", "Energies are electronic ones, extrapolated to no smearing, with no zero-point, thermal or entropy terms and no spin–orbit coupling. They hold for this slab and coverage, and the slab's size wasn't varied for this case.", "These are differences between minima. No barrier was calculated, nor any decomposition of the ligands, and each gas is the one written molecule, though some would condense or form larger ones.", "A conversion counts from the free reagent and the bare surface, so it includes the binding of all that stays. The merely adsorbed reagent may lie far lower, so a negative value doesn't show that the oxide is etched."], "values": [{"quantity": "energy of the conversion", "definition": "[the starting surface] + SiF₄ → [the surface with 1 Si in place of its Ca atom, and 2 F adsorbed] + CaF₂", "eV": {"r²SCAN+rVV10": 0.51, "HSE06-D3(BJ)": 0.4, "rev-vdW-DF2": 0.39, "RPBE": 0.1, "ωB97M-V": 0.46}, "agreement": "The 4 methods with dispersion agree on the sign, and span 0.12 eV, or 24% of r²SCAN+rVV10's value. RPBE, without dispersion, has the same sign as r²SCAN+rVV10."}], "states": {"about": "All of these are r²SCAN+rVV10's, unless a key names another method. An atom's number is its place in the cell, and a bonded neighbour is any atom within about 1.3 times the sum of the covalent radii. A slab's gap and edges are those of the whole thin slab at its k-points, surface states and underside included, so they aren't the material's own. Where a molecule has no bound empty level, its LUMO is a state of its box. The dipole is the whole cell's, and is positive where its positive end is on top. Numbers differ from state to state. Positions are those of the reacting atom, its ligands and their bonded neighbours, or of the atoms around a vacancy, with the vacuum along +z.", "each": [{"state": "the starting surface", "formula": "Ca₄₈O₄₈", "bonded_neighbours_Å": {"Ca41": "O55 2.35, O77 2.39, O81 2.39, O76 2.39, O79 2.39"}, "bonds_that_tie_it_to_the_surface_Å": {"Ca41": [2.35, 2.39, 2.39, 2.39, 2.39]}, "bader_charges_e": {"Ca41": 1.54}, "gap_eV": {"r²SCAN+rVV10": 3.33, "HSE06-D3(BJ)": 4.01}, "band_edges_from_the_vacuum_eV": {"r²SCAN+rVV10": {"highest_filled": -4.25, "lowest_empty": -0.92}, "HSE06-D3(BJ)": {"highest_filled": -4.85, "lowest_empty": -0.83}}, "dipole_e_Å": 0.01, "positions_Å": "Ca41 8.44 5.63 13.12; O55 8.44 5.63 10.77; O76 10.78 5.16 13.09; O77 8.91 7.97 13.09; O79 7.97 3.28 13.09; O81 6.09 6.09 13.09"}, {"state": "SiF₄", "formula": "SiF₄", "bonded_neighbours_Å": {"Si1": "F4 1.56, F5 1.56, F2 1.56, F3 1.56"}, "bader_charges_e": {"Si1": 3.4, "F5": -0.85}}, {"state": "the surface with 1 Si in place of its Ca atom, and 2 F adsorbed", "formula": "Ca₄₇SiO₄₈F₂", "other_starts_relaxed_by_dft_lie_higher_by_eV": [0.07, 0.22], "bonded_neighbours_Å": {"Si96": "O75 1.62, O80 1.62, O76 1.68, O54 1.72, Ca20 2.84, Ca30 3.03, Ca21 3.05"}, "bonds_that_tie_it_to_the_surface_Å": {"Si96": [1.62, 1.62, 1.68, 1.72]}, "ligands'_bonds_to_metal_atoms_Å": ["F: F97–Ca38 2.17, F97–Ca40 2.26", "F: F98–Ca43 2.24, F98–Ca44 2.19"], "bader_charges_e": {"Si96": 3.27, "F97": -0.85, "F98": -0.85, "sum over the ligands": -1.71}, "gap_eV": {"r²SCAN+rVV10": 3.17, "HSE06-D3(BJ)": 3.85}, "band_edges_from_the_vacuum_eV": {"r²SCAN+rVV10": {"highest_filled": -5.1, "lowest_empty": -1.93}, "HSE06-D3(BJ)": {"highest_filled": -5.77, "lowest_empty": -1.92}}, "dipole_e_Å": -0.79, "positions_Å": "Ca20 8.93 8.11 10.59; Ca21 10.81 5.14 10.70; Ca30 6.06 6.10 10.69; Ca38 13.30 4.64 13.31; Ca40 11.31 7.31 13.29; Ca43 6.43 8.35 13.29; Ca44 3.67 6.63 13.29; O54 8.46 5.81 10.77; O75 9.84 5.21 12.86; O76 8.82 7.63 12.85; O80 6.94 5.79 12.86; Si96 8.50 6.03 12.48; F97 11.87 5.59 14.65; F98 5.29 7.04 14.69"}, {"state": "CaF₂", "formula": "CaF₂", "bonded_neighbours_Å": {"Ca1": "F3 1.98, F2 1.98"}, "bader_charges_e": {"Ca1": 1.65, "F2": -0.82, "F3": -0.82}, "homo_lumo_gap_eV": {"r²SCAN+rVV10": 5.87, "HSE06-D3(BJ)": 6.58}, "positions_Å": "Ca1 7.65 8.35 7.59; F2 8.31 9.45 9.10; F3 7.84 6.47 6.99"}]}, "run_times": ["r²SCAN+rVV10 relaxation in our DFT code, with the learned potential PET-MAD choosing the steps, 4 runs (96 to 98 atoms): 33 to 118 s each on 16 vCPUs (AMD EPYC, Intel Xeon).", "r²SCAN+rVV10 single point in our DFT code, with a search for lower electronic states, 4 runs (96 to 98 atoms): 51 to 84 s each on 16 vCPUs (AMD EPYC).", "search for low forms with the learned potential PET-MAD and D3(BJ), 4 runs (97 to 98 atoms): 1,175 to 2,297 s each on 16 vCPUs (AMD EPYC, Intel Xeon).", "search for low forms with the learned potential PET-MAD and D3(BJ) (96 atoms): 1,881 s on 32 vCPUs (AMD EPYC).", "rev-vdW-DF2 single point in our DFT code, with a search for lower electronic states, 2 runs (96 to 98 atoms): 46 to 51 s each on 16 vCPUs (AMD EPYC, Intel Xeon).", "RPBE single point in our DFT code, with a search for lower electronic states, 2 runs (96 to 98 atoms): 28 to 59 s each on 16 vCPUs (AMD EPYC, Intel Xeon 6975P-C).", "HSE06-D3(BJ) single point in our DFT code, with a search for lower electronic states (96 atoms): 23 s on one H200.", "ωB97M-V single point in our DFT code, with a search for lower electronic states (96 atoms): 26 s on one H200.", "search for a molecule's low forms with the learned potential OrbMol-v2, 2 runs (3 to 5 atoms): 8 to 18 s each on 8 vCPUs (AMD EPYC).", "r²SCAN+rVV10 relaxation of a molecule in our DFT code, with the learned potential OrbMol-v2 choosing the steps, 2 runs (3 to 5 atoms): 15 to 17 s each on 16 vCPUs (AMD EPYC).", "r²SCAN+rVV10 single point of a molecule in our DFT code, with a search for lower electronic states, 2 runs (3 to 5 atoms): 31 to 32 s each on 8 vCPUs (AMD EPYC).", "rev-vdW-DF2 single point of a molecule in our DFT code, with a search for lower electronic states, 2 runs (3 to 5 atoms): 20 to 24 s each on 8 vCPUs (AMD EPYC).", "RPBE single point of a molecule in our DFT code, with a search for lower electronic states, 2 runs (3 to 5 atoms): 10 s each on 8 vCPUs (AMD EPYC).", "HSE06-D3(BJ) single point of a molecule in our DFT code, with a search for lower electronic states, 2 runs (3 to 5 atoms): 26 to 27 s each on 8 vCPUs (AMD EPYC).", "ωB97M-V single point of a molecule in our DFT code, with a search for lower electronic states, 2 runs (3 to 5 atoms): 57 s each on 8 vCPUs (AMD EPYC).", "HSE06-D3(BJ) single point in our DFT code, with a search for lower electronic states (98 atoms): 15 s on one H100.", "ωB97M-V single point in our DFT code, with a search for lower electronic states (98 atoms): 29 s on one H100."]}